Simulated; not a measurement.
{"formula": "(NH4)2SO3·H2O", "space_group": "P2_1/c", "property": "refractive index and optical absorption", "method": {"name": "r²SCAN+rVV10 by independent particles, moved to HSE06's gap, without excitons, local fields, phonons or spin–orbit coupling", "program": "dft", "known_error": "In our tests on three crystals of molecules or rare-gas atoms the refractive index was 6 to 9% too high, partly because their relaxed cells are denser than the measured ones."}, "notes": ["The onsets rest on HSE06's gap, which is too narrow in such crystals, and leave out excitons, which lower a real edge and so take back much of that error, or reverse it. In our two tests, that gap lay 0.3 and 0.4 eV above the measured edge of absorption.", "The remaining notes are on the crystal's structure and ground state.", "In a crystal of molecules, the gap in r²SCAN+rVV10 was typically 35 to 45% narrower than by G₀W₀ in our tests."], "caution": "The crystal's structure or ground state is in some doubt; see the notes after the results.", "values": {"refractive_index_at_long_wavelengths": 1.53, "electronic_permittivity": 2.34, "refractive_index_at_589_nm": 1.54, "refractive_index_at_589_nm_by_polarisation": {"along b": 1.54, "perpendicular to the ab plane": 1.54, "along a": 1.55}, "birefringence_at_long_wavelengths": 0.014, "birefringence_at_589_nm": 0.015, "abbe_number": 57, "onset_of_direct_absorption_at_1_per_μm_eV": 6.41, "onset_above_band_gap_eV": 0.14, "onset_of_direct_absorption_at_10_per_μm_eV": 6.63, "direct_absorption_at_589_nm_per_μm": 0, "efficiency_of_an_ideal_solar_cell_0.5_μm_thick_by_direct_absorption_percent": 0.0}, "measured": ["Measured: refractive index 1.515 (at 589 nm, anisotropic crystal).", "Measured: refractive index 1.515 (monoclinic, at 589 nm).", "Measured: refractive index 1.515 (monoclinic, at 589 nm, single value listed)."], "structure": {"cell": {"a": 6.279, "b": 7.973, "c": 12.248, "beta": 98.79}, "sites": [["N", "4e", 0.193, 0.2013, 0.3492], ["N", "4e", 0.2349, 0.6971, 0.4105], ["H", "4e", 0.0576, 0.1285, 0.3221], ["H", "4e", 0.0802, 0.7606, 0.9141], ["H", "4e", 0.1884, 0.1898, 0.8026], ["H", "4e", 0.196, 0.2259, 0.4327], ["H", "4e", 0.2307, 0.6112, 0.3473], ["H", "4e", 0.2973, 0.6427, 0.4856], ["H", "4e", 0.3223, 0.0809, 0.1062], ["H", "4e", 0.3262, 0.1285, 0.341], ["H", "4e", 0.3325, 0.7047, 0.8928], ["H", "4e", 0.4173, 0.5561, 0.6901], ["S", "4e", 0.2691, 0.0392, 0.6159], ["O", "4e", 0.1547, 0.0092, 0.7166], ["O", "4e", 0.2024, 0.2185, 0.5784], ["O", "4e", 0.3752, 0.5348, 0.611], ["O", "4e", 0.4913, 0.5533, 0.836]], "relaxed_in": "r²SCAN+rVV10", "starting_structure": "a calculated one from the Materials Project"}, "ground_state": {"method": "r²SCAN+rVV10", "program": "dft", "energy_above_hull_meV_per_atom": 32, "magnetic_order": "none"}, "notes_on_the_results": {"notes": ["Every transition is moved up by 1.11 eV, which makes the least direct gap 6.34 eV, as in HSE06. The band gap in HSE06 is 6.27 eV, and without phonons nothing is absorbed between the two.", "The transition across r²SCAN+rVV10's least direct gap, at Γ, is weak: its Kane energy 2|p|²/m is 0.16 eV, as a mean over polarisations. That is summed over the 2 transitions within about 0.03 eV of the lowest. The first transition at that point whose mean Kane energy is 1 eV or more lies 0.98 eV higher.", "Some polarisation reaches 1 per μm at 6.39 eV, and at 6.56 eV all of them do, a spread of 0.17 eV. The first polarisation lies at 32° from c and the last at 14° from a, 81° apart.", "Up to 13 eV, the mean ε₂, smoothed by 0.1 eV, has peaks of 1.1 at 7.2 eV, 1.2 at 7.7 eV, 1.5 at 8.4 eV and 1.4 at 9.3 eV.", "The remaining notes are on the crystal's structure and ground state.", "Learned potentials relaxed some other structures of this formula and put them higher, and DFT didn't calculate them, so one may still be lower."]}, "run_times": {"this_property": ["HSE06 single point with band energies (68 atoms, 12 k-points, bands at 7 k-points): 32 s on 16 vCPUs (AMD EPYC).", "r²SCAN+rVV10 single point with independent-particle optics (68 atoms, 30 k-points, 254 bands, k·p interpolation between the k-points): 44 s on 16 vCPUs (AMD EPYC).", "r²SCAN+rVV10 single point with independent-particle optics (68 atoms, 30 k-points, 1 k-point for the optics, 106 empty bands): 24 s on 16 vCPUs (AMD EPYC).", "Together these used 27 vCPU-minutes."]}}